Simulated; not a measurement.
{"step": "SiHCl3* → SiHCl2* + Cl*", "covered_by": "Cl*, 14 in the cell, or 9.1 a nm²", "face": "NbSi₂(10-12)", "about": "Part of a network of reactions for the thermal atomic layer deposition of NbSi2 on itself. The slab was cut from the crystal at rev-vdW-DF2's lattice (a = 4.810, c = 6.607 Å), and is 7.6 Å thick, with its lowest 52% of atoms held and Si outermost. In rev-vdW-DF2 it had the lowest surface energy, by only 1 to 3%, of 24 endings of 6 low-index faces that aren't polar, each in its smallest cell, at chemical potentials midway between those of the film's equilibria with its two neighbouring solids. In rev-vdW-DF2's tests of this slab with Cl, CO and an adatom, a finer k-mesh than the energies' moved an energy of adsorption by up to 0.006 eV (0.5%), a wider cell (where the site was the same) by 0.01 eV (1.0%), and more held layers by 0.03 eV (2.5%), where the percentages are of those energies' mean size.", "method": "Plane-wave PAW DFT in our DFT code. rev-vdW-DF2 made the structures and vibrations, from starts that learned potentials proposed, and r²SCAN+rVV10, optB88-vdW and RPBE are single points on those structures. optB88-vdW is close kin to rev-vdW-DF2, so their agreement shows little. RPBE has no dispersion, so it binds large fragments too weakly, to the slab and to each other. A star marks what is adsorbed. Energies are electronic, with no zero-point energy unless they say so. PET-MAD ran with D3 dispersion. The slab is Nb27Si60, with its lowest 45 atoms held, in a cell of 1.53 nm² by 27.5 Å, with a dipole correction. Its k-mesh is 2×2 shifted for structures and 3×3 shifted for energies, which are extrapolated from a Gaussian smearing of 0.2 eV. Each energy had a search for lower electronic states. rev-vdW-DF2's also tested for a magnet, and the other methods have spin only where it found one. In a bond or a structure the slab's atoms are marked (s) and the layer's (l), and z is from the slab's highest atom under the layer alone. Atoms count as bonded within 1.22 times the sum of their covalent radii plus 0.1 Å, and hollows of different stacking aren't told apart. Wavenumbers are with the slab held still, so by the reduced mass the stretch of a bond to one of its atoms is too low, by up to about half where that atom is much the lighter. The layer is held still too, so the stretch of a heavy atom's bond to one of its light atoms can be several times too low. The layer's copies are spectators, and whatever the equation names is added to them. Every structure has that same count, which stay whole on the slab but are arranged anew, and its energy is taken against the layer alone, as its own search arranged it, which needn't be the lowest way. What is added can squeeze the spectators into the rest of a small cell, which can cost more than on a wide face at this coverage. Only a metal atom that is added, bare or in a complex, may bond to spectators, and not if one of its ligands is their like. Any other bond to one counts as another species, and so as another step. Whether such a layer would form, or last at a process's temperature, isn't tested here. Each reactant and product is at its lowest found, in a cell of its own with the whole layer. But SiHCl3* was sought by landing the free molecule, so a lower form may lie behind a barrier. A path may pass through such a form, and the values still count from the given one.", "the_layer_alone_in_rev-vdW-DF2": {"copies_by_their_bonds": {"Cl to 1 Nb and 1 Si": 9, "Cl to 1 Si": 4, "Cl to 2 Nb": 1}, "it_rebuilds_the_face": "It moves atoms of the slab by up to about 1.6 Å."}, "search": "The learned potential PET-MAD began 18 scans and 40 guesses with the bonds half made, tried tops in 32 further arrangements of the spectators, and refined the lowest. DFT tried 2 of its lowest paths, and a lower one may exist. Moves between sites, of the spectators too, are taken to be faster than the step.", "known_errors": ["Against 15 barriers of small molecules on Ru, Rh, Ir and NiAl, derived from measurements (three are those of functionals that match molecular beams, one of them RPBE), the mean absolute error was 0.41 eV (46% of the mean size) in rev-vdW-DF2, 0.50 (55%) in r²SCAN+rVV10, 0.35 (39%) in optB88-vdW and 0.16 (18%) in RPBE. On average rev-vdW-DF2 put the 7 from the gas 0.56 eV (77%) too low, the 5 splittings on the surface 0.29 eV (31%) too low and the 3 recombinations 0.28 eV (22%) too high. In rev-vdW-DF2, 29 differences between them of over 0.2 eV (0.87 on average) were 58% off, and 86% had the right sign. So rev-vdW-DF2 missed our pass mark (0.2 eV and 25%, with differences under 50% off and 85% right in sign). RPBE met it. Trends between faces are barely tested. No measured case had a halogen, a precursor or a large ligand, or was on Mo or a silicide.", "That check is of clean faces. Among spectators only two values were checked, water's binding among O on Ru and CO's barrier to burning among O on Rh (with 0.44 of a layer, against the measured 0.5), and the mean absolute error was 0.18 eV (20% of the mean size) in rev-vdW-DF2, 0.33 (37%) in r²SCAN+rVV10, 0.18 (21%) in optB88-vdW and 0.27 (30%) in RPBE. These are too few for a pass.", "A lower arrangement may exist. A fragment that is no step's reactant has seldom had such a start.", "Of 161 random states and tops on covered faces, a search twice as long from another seed found one lower by over 0.1 eV for 29 (18%), by 1.12 eV at most, and only a higher one for 25. It found one for 1 of the 2 that had none.", "In 14 random cases with no spin in the narrower cells, VASP's r²SCAN+rVV10 gave the saddles' heights over their two ends within 0.008 eV of this program's on average (1.0% of their mean size), and 0.04 eV at worst."], "outcome": "The top is a saddle that was converged on DFT's forces, with a negative curvature along its mode. DFT relaxations from its two sides gave the structures before and after it. Those could stop at 0.05 eV/Å, so either may be a shelf and no true minimum.", "top_above_the_reactants_eV": {"covered": {"r²SCAN+rVV10": 2.22, "optB88-vdW": 2.21, "RPBE": 3.35}}, "top_above_the_free_molecule_eV": {"covered": {"r²SCAN+rVV10": 1.85, "optB88-vdW": 1.72, "RPBE": 3.61, "signs": "agree"}}, "top_above_the_products_eV": {"covered": {"r²SCAN+rVV10": 2.22, "optB88-vdW": 2.35, "RPBE": 2.76}}, "reaction_energy_eV": {"covered": {"rev-vdW-DF2": 0.05, "r²SCAN+rVV10": 0.01, "optB88-vdW": -0.14, "RPBE": 0.59, "range": "0.73 eV, 370% of their mean size (0.19 eV without RPBE)", "signs": "differ"}, "clean": {"rev-vdW-DF2": -1.12, "r²SCAN+rVV10": -1.18, "optB88-vdW": -0.98, "RPBE": -0.65}}, "rates": {"about": "By transition-state theory, at kT/h over the highest in free energy of the top and the two sides, with no tunnelling, diffusion or count of equivalent paths. Where two fragments meet, a constant is per site, and is to be multiplied by both coverages. The adsorbate's atoms vibrate harmonically on a rigid slab, with imaginary modes and those under 50 cm⁻¹ raised to that, which understates the entropy of what is loosely bound. They leave out the layer's own vibrations and the entropy of its arrangements.", "°C": [200, 300, 400], "forward": {"rev-vdW-DF2_zero_point_change_to_the_top_eV": -0.02, "rev-vdW-DF2_prefactor_over_the_top_at_300_°C_per_s": "1.9e+11", "log10_rate_constant_per_s": {"rev-vdW-DF2": [-11.6, -7.6, -4.8], "r²SCAN+rVV10": [-12.2, -8.1, -5.2], "optB88-vdW": [-12.1, -8.0, -5.1], "RPBE": [-24.2, -18.0, -13.6], "range": [12.6, 10.4, 8.8], "range_without_RPBE": [0.6, 0.5, 0.4]}}, "backward": {"rev-vdW-DF2_zero_point_change_to_the_top_eV": -0.01, "rev-vdW-DF2_prefactor_over_the_top_at_300_°C_per_s": "1.6e+12", "log10_rate_constant_per_s": {"rev-vdW-DF2": [-10.3, -6.3, -3.6], "r²SCAN+rVV10": [-11.3, -7.2, -4.3], "optB88-vdW": [-12.8, -8.4, -5.3], "RPBE": [-17.1, -12.0, -8.4], "range": [6.8, 5.7, 4.8], "range_without_RPBE": [2.5, 2.1, 1.7]}}, "from_the_gas": {"about": "Of an ideal gas that is trapped at every collision, and then either leaves or takes this step, on 15 sites a nm². It assumes a free way to where the path begins, which may be a ready hole in the layer, so the real chance may be orders of magnitude lower.", "collisions_per_site_and_s_at_10_Pa": [6900.0, 6300.0, 5800.0], "log10_chance_per_collision_if_the_way_in_is_free": {"rev-vdW-DF2": [-24.5, -20.9, -18.4], "r²SCAN+rVV10": [-24.8, -21.2, -18.6], "optB88-vdW": [-23.5, -20.1, -17.7], "RPBE": [-43.6, -36.7, -31.9], "range": [20.1, 16.6, 14.2], "range_without_RPBE": [1.3, 1.1, 0.9]}}}, "in_rev-vdW-DF2": {"apart": {"SiHCl3*": "it lies clear of the slab", "Cl*": "Cl to 1 Si", "SiHCl2*": "Si to 1 Si"}, "along_the_path": {"before": {"eV_against_the_top_on_the_structures_mesh": -1.56, "parting_Cl1–Si2_Å": 2.04, "bonded": "no bond to the slab"}, "top": {"eV_against_the_top_on_the_structures_mesh": 0.0, "parting_Cl1–Si2_Å": 2.38, "bonded": "Cl to 1 Nb; Si to 1 Si"}, "after": {"eV_against_the_top_on_the_structures_mesh": -0.94, "parting_Cl1–Si2_Å": 3.3, "bonded": "Cl to 2 Nb; Si to 1 Si"}}, "at_the_top": {"bonds_to_the_slab_Å": {"Cl1–Nb(s)": [2.61], "Si2–Si(s)": [2.62]}, "own_bonds_Å": {"Cl1–Si2": 2.38, "Si2–H3": 1.49, "Si2–Cl4": 2.08, "Si2–Cl5": 2.11}, "bader_charge_e": -0.36, "bader_charges_e": {"Cl1": -0.61, "Si2": 2.29, "H3": -0.6, "Cl4": -0.71, "Cl5": -0.72}, "work_function_eV": {"the_layer_alone": 5.21, "with_it": 5.71}, "wavenumbers_cm-1": "38i 42 71 86 108 160 182 217 225 255 444 489 707 773 2152", "to_the_nearest_spectators_Å": ["Cl1–Cl(l) 2.98", "Cl1–Cl(l) 3.22", "Cl4–Cl(l) 3.28"]}}, "notes": ["The clean face's top is no saddle.", "The two faces' tops are bound in unlike ways, so their difference includes a change of path.", "In RPBE the reactant lies above the free molecule at this structure, so barriers and rates from that state mean little there."], "doubts": ["Some of these results are doubtful; see the notes after them."], "notes_on_the_results": {"doubts": ["SiHCl3*, with the layer, moves an atom of the slab by about 1.62 Å, so it doesn't simply lie on the face as that was cut.", "In rev-vdW-DF2 1 of 4 starts of SiHCl3* didn't stay as they were. The lowest of those moved an atom of the surface by 2.3 Å, 0.38 eV below the given state, which may be short-lived.", "In rev-vdW-DF2 3 of 5 starts of SiHCl3* on the clean face didn't stay as they were. The lowest of those became SiCl3* + H*, 0.62 eV below the given state, which may be short-lived.", "Cl*, with the layer, moves an atom of the slab by about 2.04 Å, so it doesn't simply lie on the face as that was cut.", "SiHCl2*, with the layer, moves an atom of the slab by about 1.54 Å, so it doesn't simply lie on the face as that was cut.", "The top, with the layer, moves an atom of the slab by about 1.64 Å, so it doesn't simply lie on the face as that was cut."]}, "run_times": ["a search for a fragment's layers with the learned potential PET-MAD (107 atoms): 3,596 s on 16 vCPUs (AMD EPYC).", "anneals by molecular dynamics, and relaxations with a learned potential, and not DFT (101 atoms): 86 s on one shared H100.", "relaxations with a learned potential, and not DFT (101 atoms): 1 s on one shared H100.", "rev-vdW-DF2 relaxation of a slab in our DFT code, 5 runs (101 atoms): 80 to 110 s each on 16 vCPUs (AMD EPYC).", "rev-vdW-DF2 single point on a slab in our DFT code, with a search for lower electronic states, 4 runs (101 to 106 atoms): 29 to 909 s each on 16 vCPUs (AMD EPYC, Intel Xeon).", "a search for a fragment's poses with the learned potential PET-MAD (92 atoms): 611 s on 16 vCPUs (AMD EPYC).", "a search for a step's saddles with the learned potential PET-MAD, 2 runs (92 to 106 atoms): 2,753 to 2,884 s each on 16 vCPUs (AMD EPYC).", "a search for a fragment's poses among spectators with the learned potential PET-MAD (106 atoms): 738 s on 16 vCPUs (Intel Xeon).", "rev-vdW-DF2 search for a saddle and its ends in our DFT code, with the learned potential PET-MAD choosing the steps (106 atoms): 1,803 s on 16 vCPUs (Intel Xeon).", "r²SCAN+rVV10 single point on a slab in our DFT code, with a search for lower electronic states, 2 runs (101 to 106 atoms): 157 to 162 s each on 16 vCPUs (AMD EPYC).", "optB88-vdW single point on a slab in our DFT code, with a search for lower electronic states, 2 runs (101 to 106 atoms): 66 to 201 s each on 16 vCPUs (AMD EPYC, Intel Xeon).", "RPBE single point on a slab in our DFT code, with a search for lower electronic states, 2 runs (101 to 106 atoms): 46 to 68 s each on 16 vCPUs (AMD EPYC).", "rev-vdW-DF2 force constants of an adsorbate by finite differences in our DFT code (106 atoms): 500 s on 16 vCPUs (AMD EPYC)."]}